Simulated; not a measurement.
{"formula": "Cr2GaC", "space_group": "R-3m", "property": "orbital make-up of the electronic states", "method": {"name": "r²SCAN, with Löwdin's projections of the states", "program": "our DFT code", "known_error": "In our tests on 61 crystals, our DFT code and VASP agreed within 0.05 eV on a centre and 1 point on a share nine times in ten, but another choice of orbitals often changes a share by 10 to 60% of itself, and typically moves a centre by 0.1 eV, or by 0.3 for an early metal's d and 0.7 for a metal's p."}, "notes": ["Our DFT code projects the states on free atoms' orbitals, made orthogonal by Löwdin's method, and our own script averages over energy, so counts and shares are approximate.", "A shell's centre is the mean energy of the middle 80% of its filled states, over all its element's atoms, and its marks are the means around their 10% and 90% points. Its count includes its share of the bonds, so a formally empty shell has one too.", "Energies are from the Fermi level, and states are counted down to −17 eV. A shell may have gaps between its marks, so its centre is a mean and needn't be a level. Weight in a distant band can pull a mark far out, and the centre too.", "Densities of states are of both spins, and are converged to about 5%, except beside narrow peaks and in dips. Those at the Fermi level are averaged over about 0.1 eV, so beside a steep edge they take in its tail.", "The rest of the states lies in shells that aren't named, such as most elements' outer s, or in no orbital, as between the atoms. Most metals' empty p shells aren't projected on, so their neighbours' counts and shares take in part of that weight.", "The remaining notes are on the crystal's structure and ground state.", "r²SCAN puts the magnetic metals Cr, Fe and Co too low in energy beside many of their compounds, so one that has been made can seem unstable, most of all where that element is among its competing phases.", "r²SCAN can give a metal moments that are too large, or that the real one lacks, and can choose the wrong order."], "caution": "The crystal's structure or ground state is in some doubt; see the notes after the results.", "values": {"filled_shells": {"Cr 3d": {"electrons_per_atom": 5.0, "centre_eV": -2.68, "lower_mark_eV": -6.3, "upper_mark_eV": -0.7}, "Ga 4s": {"electrons_per_atom": 1.1, "centre_eV": -6.53, "lower_mark_eV": -9.6, "upper_mark_eV": -2.9}, "Ga 4p": {"electrons_per_atom": 2.2, "centre_eV": -3.51, "lower_mark_eV": null, "upper_mark_eV": -1.0}, "C 2p": {"electrons_per_atom": 3.3, "centre_eV": -4.69, "lower_mark_eV": -6.4, "upper_mark_eV": -2.3}}, "states_at_the_fermi_level_per_eV_per_atom": 0.42, "mean_states_per_eV_per_atom_in_ranges_from_the_fermi_level": {"−1.5 to 0 eV": 0.63, "−0.3 to 0 eV": 0.28, "0 to 0.3 eV": 0.41, "0 to 1.5 eV": 0.62}, "shares_at_the_fermi_level_percent": {"Cr 3d": 81, "Ga 4p": 10, "C 2p": 6, "Ga 4s": 1, "the rest": 3}, "states_at_the_fermi_level_per_eV_per_atom_of_its_element": {"Cr 3d": 0.68, "Ga 4s": 0.01, "Ga 4p": 0.17, "C 2p": 0.092}}, "structure": {"cell": {"a": 2.957, "c": 18.862}, "sites": [["Cr", "6c", 0, 0, 0.2223], ["Ga", "3a", 0, 0, 0], ["C", "3b", 0, 0, 0.5]], "relaxed_in": "r²SCAN", "starting_structure": "a calculated one from the Alexandria database"}, "ground_state": {"method": "r²SCAN", "program": "our DFT code", "energy_above_hull_meV_per_atom": 21, "magnetic_order": "antiferromagnetic"}, "notes_on_the_results": {"notes": ["Part of Ga 4p lies far down, among the s bands, which pull its lower mark down to −8.2 eV, so that isn't given as a value.", "Within 1.5 eV of the Fermi level the density of states, per eV and atom and averaged over about 0.1 eV, is highest (0.95) at −1.05 eV. It stays above half of that from −2.23 to −0.83 eV, which reaches beyond those 1.5 eV. Within 1.5 eV of the Fermi level it is lowest (0.21) at −0.20 eV.", "The remaining notes are on the crystal's structure and ground state.", "The crystal lies 21 meV per atom above another structure of this formula, one from the Materials Project in space group P6_3/mmc."]}, "run_times": {"this_property": ["Our DFT code, r²SCAN single point with density of states (8 atoms, 14×14×14 k-mesh, 26×26×26 k-mesh for the density of states, spin-polarised): 39 s on 16 vCPUs (AMD EPYC)."]}}